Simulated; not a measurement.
{"title": "A matched pair for the selective deposition of ZrO₂: ZrCl₄, with SiMe₃(NMe₂) as the inhibitor, on TiN(100) and on SiO₂", "precursor": "ZrCl₄ [zirconium tetrachloride]", "inhibitor": "SiMe₃(NMe₂) [(dimethylamino)trimethylsilane]", "co-reactant": "H₂O [water]", "series": ["Selective deposition: each precursor, after SiMe₃(NMe₂) [(dimethylamino)trimethylsilane], on two surfaces. The first is bare TiN(100), and the second is amorphous SiO₂ with 4.1 OH per nm²"], "method": "Plane-wave PAW DFT, on periodic slabs. Learned potentials quenched any glass and proposed the poses and paths, and r²SCAN+rVV10 refined the lowest, so it gives the structures, bond lengths and charges. The other functionals' energies are single points on those structures, with hybrids only where the slab has a gap. A lower pose or path may exist, and only a few sorts of first reaction were searched. On a layer those were up to three sorts at what is left of the surface, and one attack on the inhibitor.", "known_errors": "Such calculations failed our test of whether they predict a measured selectivity. A kinetic rule, which we fixed beforehand, turned their energies into a call of growth on one surface, on the other, or with no selectivity. It was right for 22 of 50 published cases (44%), where always saying “no selectivity” is right for 25. Of the 25 selective cases it got 6 and had 3 backwards, and it called 9 of the other 25 selective. Where all the functionals agreed it was right for 19 of 38. On 24 further cases it got 11, as does that same guess. This tests the slabs, the energies and that rule together, and says nothing of any one energy's accuracy. The simpler comparisons of rates that are given here weren't tested themselves, and neither they nor the methods' agreement should be read as a forecast of whether or where a film grows. Each surface is one small, ideal patch, which is taken to stay as it is. A rate is that of the most reactive site that was found, however scarce, so a face with few such sites can seem as reactive as one with many. Steps, grain boundaries, dirt, later reactions, the precursor's decomposition in the gas and the growth of nuclei are left out, so a ratio of first steps' rates isn't a film's selectivity. This method's transition states missed our check against measurements: r²SCAN+rVV10 put 18 of 19, mostly of small molecules on silicon and metals, lower against the gas than experiments do, and was off by 0.38 eV on average (76% of their mean size, or 3.7 decades in a rate at 250 °C), and rev-vdW-DF2 by 0.30 eV (59%). A second check judged r²SCAN+rVV10's mean errors by pass marks that we fixed beforehand. Its measurements are mostly of small molecules, and its desorptions mostly of weakly bound ones, near 200 K. The 55 free-energy barriers to desorption from metals were 22% off, mostly too high, which passes, but is no better than guessing one value for all (rev-vdW-DF2 was 30% off, mostly too low, and misses). Without Au and Ag r²SCAN+rVV10's error is 32%, which would miss. The 31 on bare oxides and graphite were 18% off, which passes (rev-vdW-DF2 was 29% off, and misses). The 20 prefactors of desorption were 1.5 decades off, mostly too high, which only just passes, but is no better than guessing one value for all. The 16 free-energy barriers to a first reaction on metals were 26% off, mostly too low, which misses (rev-vdW-DF2 was 26% off, mostly too low, and misses). The 14 free-energy barriers to a layer's decomposition on metals were 51% off, mostly too high, which misses, and is no better than guessing one value for all (rev-vdW-DF2 was 50% off, and misses). The worst was four times too high, in a perfect layer that left its fragments no free site, and 3 more layers gave no value. The 10 chances that a precursor reacts at a collision were 4.2 decades off, too high in 8, which misses, and is no better than guessing one value for all (rev-vdW-DF2 was 4.0 decades off, too high in 8, and misses). About half of those references are our estimates from the dose that saturates a face, whereas the calculation is for its best site. The 12 chances that H₂ or CH₄ reacts at a collision with a metal were 1.6 decades off, too high in 12, which passes (rev-vdW-DF2 was 1.0 decades off, too high in 10, and passes). The 43 full layers' densities were 27% off, which misses. On metals the outcome was right for 42 of 43 molecules that react on heating, and 18 of 27 that leave whole, which misses. Another 5 of its slowest cases hadn't ended. No rate was checked for a precursor of Mo, Ru or Hf, on a native oxide, or for any precursor on a layer. The SiO₂ slab isn't in its lowest form. The values here count from the slab as it was prepared, unless they say otherwise.", "definitions": "Energies are electronic ones, in eV, with no zero-point term. A binding energy, a top and a reaction energy count from the surface and the molecule apart, and are negative where they lie lower. A reaction's top is its highest saddle, or what stands in for one, and its products may lie higher still. Its barrier is that top above the whole molecule's bound state, as it's given. No barrier was searched between that state and the gas or a path's start, so the desorption barrier is taken as the binding's size. A reaction's values are those of the site where its path was followed, and its product may lie lower at another. A table of the fastest reaction's rates takes each method's own fastest at each temperature. But on a layer each reaction's way in from the gas was followed too, and gives the top where it's the harder step. A layer's loss counts from the intact layer, with any co-reactant apart. It's that of one of the better-held molecules, so a weaker one may go sooner, and the last ones later. A method that has no value for it is given r²SCAN+rVV10's in the fates. Those and the uptakes are a freshly dosed layer's, before any co-reactant. A star marks what is bound to the surface, and ·H a molecule or ligand that has taken up a hydrogen.", "rates": {"about": "Rates are by transition-state theory, from each named method's energies on r²SCAN+rVV10's structures, with a value for each temperature. The spread is the range of the methods' logarithms. rev-vdW-DF2 and optB88-vdW are close kin, so their agreement shows little. Gases are ideal, with their translation, rigid rotation, symmetry number and spin. Calculated vibrations are r²SCAN+rVV10's harmonic ones, of the whole molecule and of the surface's light atoms that it engages. A small imaginary one counts as real, and any under 50 cm⁻¹ is raised to that. Vibrations from the clean face are r²SCAN+rVV10's harmonic ones for the same sort of state without the inhibitor, so they leave out any entropy that crowding takes. Estimated vibrations come from a rule of ours, which turns a gas's rigid motions into soft vibrations and is fitted to calculated ones, so their prefactors are only typical ones. On 919 calculated states, most of them outside that fit, it misses the free energy's thermal part by 12% on average (about 13-fold in a rate at 280 °C), and by far more with bulky ligands, so it's shifted to match a like calculated state where there is one. Every site is taken to cover 0.2 nm², to match the calculated one, to ignore its neighbours and to trap each molecule that strikes it while it's empty. Desorption follows from that by detailed balance. “At once” marks a constant over kT/h, about 10¹³ s⁻¹, where this theory fails and no spread is given. A reaction's rate is how fast an unreacted site is converted for good, if that were its only reaction. A product can fall back until its by-product leaves, or until a further step uses it up, which is assumed to take a second. Only the time that a site spends unreacted is counted, so a rate can exceed that step's. A layer's group that leaves as a molecule counts as lost only once it's in the gas. An H atom that splits off an arriving molecule on a metal is assumed not to return. The rate includes the wait for a molecule, so it can't exceed the collisions, and methods that all reach that limit may still differ on the barrier. Tunnelling, other conformers and a weakly bound molecule's free gliding are left out, so the spread isn't the whole error. These are single steps on an ideal face, and not rates of growth.", "celsius": [150, 250, 350], "pressures_Pa": {"precursor": 10, "inhibitor": 100, "co-reactant": 100}}, "surfaces": {"TiN(100)": {"is": "bare TiN(100)", "work_function_eV": {"r²SCAN+rVV10": 2.79}}, "SiO₂": {"is": "amorphous SiO₂ with 4.1 OH per nm²", "note": "This is one patch of 1.5 nm² of one glass, whose sites differ from each other and from other patches'. It has strained small rings, and hollows about 5 Å deep.", "slab's_band_edges_from_the_vacuum_eV": {"r²SCAN+rVV10": {"highest_filled": -8.15, "lowest_empty": -1.93}, "HSE06-D3(BJ)": {"highest_filled": -9.09, "lowest_empty": -1.75}}}}, "precursor_on_the_clean_surfaces": {"TiN(100)": {"cell": "1.16 nm², 104 atoms before the gas, 3×3 k-points and 510 eV", "whole_molecule": {"held_by": "1 bond between its Zr and the face's N and 4 bonds between its Cl and the face's Ti", "shortest_distances_Å": {"its Zr to the face's N": 2.06, "its Cl to the face's Ti": 2.57}, "its_most_stretched_bond": "Zr–Cl, by 7%", "bader_charge_of_the_bound_molecule_e": -0.74, "binding_energy_eV": {"r²SCAN+rVV10": -3.87, "rev-vdW-DF2": -3.38, "optB88-vdW": -3.54, "spread": "0.49 eV (13%)"}, "vibrations": "calculated", "desorption": {"log10_prefactor_per_second_at_250_C": 18.5, "log10_rate_constant_per_second": {"r²SCAN+rVV10": [-26.2, -17.6, -11.9], "rev-vdW-DF2": [-20.5, -13.0, -8.0], "optB88-vdW": [-22.3, -14.5, -9.2], "spread": [5.7, 4.6, 3.9]}}}, "fastest_reaction_by_r²SCAN+rVV10_at_250_C": {"equation": "ZrCl₄ → ZrCl₃* + Cl*", "doubts": ["Some of these results are doubtful; see the notes after them."], "sort": "scission of its Zr–Cl bond", "lengths_at_its_top_Å": {"Zr–Cl, parting": 3.96}, "bader_charge_of_the_gas's_atoms_at_its_end_e": -0.81, "barrier_eV": {"r²SCAN+rVV10": 1.49, "rev-vdW-DF2": 1.42, "optB88-vdW": 1.39, "spread": "0.10 eV (7%)"}, "top_eV": {"r²SCAN+rVV10": -2.37, "rev-vdW-DF2": -1.97, "optB88-vdW": -2.15, "spread": "0.40 eV (17%)"}, "reaction_energy_eV": {"r²SCAN+rVV10": -2.44, "rev-vdW-DF2": -2.03, "optB88-vdW": -2.21, "spread": "0.41 eV (17%)"}, "vibrations": "calculated", "log10_prefactor_per_second_at_250_C": 13.4, "notes_on_the_results": {"doubts": ["By r²SCAN+rVV10 at 250 °C its product mostly falls back, so its rate rests on the assumed further step, and would be higher if that is quicker."]}}, "log10_rate_of_the_fastest_reaction_per_site_per_second": {"r²SCAN+rVV10": [-15.7, -12.5, -10.3], "rev-vdW-DF2": [-14.8, -11.8, -9.7], "optB88-vdW": [-14.6, -11.5, -9.5], "spread": [1.1, 1.0, 0.8]}}, "SiO₂": {"cell": "1.45 nm², 101 atoms before the gas, 1×1 k-points and 540 eV", "whole_molecule": {"held_by": "2 bonds between its Zr and the face's O and 2 hydrogen bonds between its Cl and the face's H", "shortest_distances_Å": {"its Zr to the face's O": 2.36, "its Cl to the face's H": 2.35}, "its_most_stretched_bond": "Zr–Cl, by 6%", "bader_charge_of_the_bound_molecule_e": -0.04, "binding_energy_eV": {"r²SCAN+rVV10": -1.31, "rev-vdW-DF2": -1.04, "optB88-vdW": -1.28, "HSE06-D3(BJ)": -1.36, "ωB97M-V": -1.42, "spread": "0.38 eV (29%)"}, "vibrations": "calculated", "desorption": {"log10_prefactor_per_second_at_250_C": 17.4, "log10_rate_constant_per_second": {"r²SCAN+rVV10": [3.1, 5.9, 7.7], "rev-vdW-DF2": [6.3, 8.4, 9.9], "optB88-vdW": [3.4, 6.1, 7.9], "HSE06-D3(BJ)": [2.5, 5.4, 7.3], "ωB97M-V": [1.7, 4.8, 6.8], "spread": [4.6, 3.6, 3.1]}}}, "fastest_reaction_by_r²SCAN+rVV10_at_250_C": {"equation": "O–H* + ZrCl₄ → O–ZrCl₃* + HCl", "sort": "exchange of its Cl with the face's O–H", "lengths_at_its_top_Å": {"O–H, parting": 1.39, "H–Cl, forming": 1.43, "Zr–O, forming": 2.12}, "barrier_eV": {"r²SCAN+rVV10": 0.61, "rev-vdW-DF2": 0.58, "optB88-vdW": 0.6, "HSE06-D3(BJ)": 0.64, "ωB97M-V": 0.73, "spread": "0.15 eV (25%)"}, "top_eV": {"r²SCAN+rVV10": -0.69, "rev-vdW-DF2": -0.46, "optB88-vdW": -0.68, "HSE06-D3(BJ)": -0.72, "ωB97M-V": -0.69, "spread": "0.26 eV (38%)"}, "reaction_energy_with_the_by_product_in_the_gas_eV": {"r²SCAN+rVV10": -0.52, "rev-vdW-DF2": -0.41, "optB88-vdW": -0.58, "HSE06-D3(BJ)": -0.65, "ωB97M-V": -0.66, "spread": "0.25 eV (48%)"}, "desorption_barrier_of_the_by_product_eV": {"r²SCAN+rVV10": 0.5, "rev-vdW-DF2": 0.4, "optB88-vdW": 0.49, "HSE06-D3(BJ)": 0.43, "ωB97M-V": 0.48, "spread": "0.10 eV (20%)"}, "vibrations": "calculated", "log10_prefactor_per_second_at_250_C": 12.5}, "log10_rate_of_the_fastest_reaction_per_site_per_second": {"r²SCAN+rVV10": [4.2, 4.2, 4.1], "rev-vdW-DF2": [4.2, 3.7, 3.1], "optB88-vdW": [4.2, 4.2, 4.1], "HSE06-D3(BJ)": [4.2, 4.2, 4.1], "ωB97M-V": [4.2, 4.2, 4.1], "spread": [0.0, 0.5, 1.0]}}}, "inhibitor_on_the_clean_surfaces": {"TiN(100)": {"cell": "1.16 nm², 104 atoms before the gas, 3×3 k-points and 510 eV", "whole_molecule": {"held_by": "1 bond between its N and the face's Ti", "shortest_distances_Å": {"its N to the face's Ti": 2.53}, "its_most_stretched_bond": "Si–N, by 3%", "bader_charge_of_the_bound_molecule_e": -0.07, "binding_energy_eV": {"r²SCAN+rVV10": -1.21, "rev-vdW-DF2": -0.98, "optB88-vdW": -1.16, "spread": "0.23 eV (19%)"}, "vibrations": "calculated", "desorption": {"log10_prefactor_per_second_at_250_C": 19.3, "log10_rate_constant_per_second": {"r²SCAN+rVV10": [6.1, 8.7, 10.4], "rev-vdW-DF2": [8.9, 10.9, 12.2], "optB88-vdW": [6.8, 9.2, 10.8], "spread": [2.8, 2.2, 1.8]}}}, "fastest_reaction_by_r²SCAN+rVV10_at_250_C": {"equation": "SiMe₃(NMe₂) → C₅H₁₄NSi* + H*, by C–H scission, on the face's metal atoms", "doubts": ["Some of these results are doubtful; see the notes after them."], "sort": "scission of one of its C–H bonds on the face's metal atoms", "lengths_at_its_top_Å": {"C–H, parting": 1.67}, "bader_charge_of_the_gas's_atoms_at_its_end_e": -1.1, "barrier_eV": {"r²SCAN+rVV10": 1.55, "rev-vdW-DF2": 1.55, "optB88-vdW": 1.56, "spread": "0.01 eV (1%)"}, "top_eV": {"r²SCAN+rVV10": 0.33, "rev-vdW-DF2": 0.57, "optB88-vdW": 0.41, "spread": "0.24 eV (73%)"}, "vibrations": "calculated", "log10_prefactor_per_second_at_250_C": 12.3, "notes_on_the_results": {"doubts": ["By r²SCAN+rVV10 at 250 °C its H could return within a second, so its rate holds only if that H is carried off."]}}, "log10_rate_of_the_fastest_reaction_per_site_per_second": {"r²SCAN+rVV10": [-4.5, -4.0], "rev-vdW-DF2": [-7.8, -6.7, -5.9], "optB88-vdW": [-5.9, -4.6]}, "other_reactions": [{"equation": "SiMe₃(NMe₂) → C₅H₁₄NSi* + H*, by C–H scission, with the H going to the face's N", "r²SCAN+rVV10": {"top_eV": -0.11}, "notes_on_the_results": {"doubts": ["At 250 °C its product mostly falls back."]}}, {"equation": "SiMe₃(NMe₂) → SiMe₃* + NMe₂*", "r²SCAN+rVV10": {"top_eV": 0.04}, "notes_on_the_results": {"doubts": ["At 250 °C its product mostly falls back."]}}]}, "SiO₂": {"cell": "1.45 nm², 101 atoms before the gas, 1×1 k-points and 540 eV", "whole_molecule": {"held_by": "1 hydrogen bond between its N and the face's H", "shortest_distances_Å": {"its N to the face's H": 1.61}, "its_most_stretched_bond": "Si–N, by 3%", "bader_charge_of_the_bound_molecule_e": 0.12, "binding_energy_eV": {"r²SCAN+rVV10": -1.08, "rev-vdW-DF2": -1.06, "optB88-vdW": -1.3, "HSE06-D3(BJ)": -1.18, "ωB97M-V": -1.06, "spread": "0.24 eV (22%)"}, "vibrations": "calculated", "desorption": {"log10_prefactor_per_second_at_250_C": 18.4, "log10_rate_constant_per_second": {"r²SCAN+rVV10": [6.5, 8.8, 10.3], "rev-vdW-DF2": [6.8, 9.0, 10.5], "optB88-vdW": [4.0, 6.7, 8.6], "HSE06-D3(BJ)": [5.4, 7.9, 9.6], "ωB97M-V": [6.9, 9.1, 10.6], "spread": [2.9, 2.4, 2.0]}}}, "fastest_reaction_by_r²SCAN+rVV10_at_250_C": {"equation": "O–H* + SiMe₃(NMe₂) → O–SiMe₃* + HNMe₂", "doubts": ["Some of these results are doubtful; see the notes after them."], "sort": "exchange of its NMe₂ with the face's O–H", "lengths_at_its_top_Å": {"O–H, parting": 2.16, "H–N, forming": 1.02, "Si–O, forming": 1.93}, "barrier_eV": {"r²SCAN+rVV10": 0.45, "rev-vdW-DF2": 0.48, "optB88-vdW": 0.43, "HSE06-D3(BJ)": 0.54, "ωB97M-V": 0.38, "spread": "0.16 eV (36%)"}, "top_eV": {"r²SCAN+rVV10": -0.64, "rev-vdW-DF2": -0.59, "optB88-vdW": -0.87, "HSE06-D3(BJ)": -0.64, "ωB97M-V": -0.68, "spread": "0.28 eV (44%)"}, "reaction_energy_with_the_by_product_in_the_gas_eV": {"r²SCAN+rVV10": -0.99, "rev-vdW-DF2": -0.92, "optB88-vdW": -1.02, "HSE06-D3(BJ)": -1.01, "ωB97M-V": -1.0, "spread": "0.10 eV (10%)"}, "desorption_barrier_of_the_by_product_eV": {"r²SCAN+rVV10": 0.51, "rev-vdW-DF2": 0.47, "optB88-vdW": 0.66, "HSE06-D3(BJ)": 0.54, "ωB97M-V": 0.54, "spread": "0.19 eV (37%)"}, "vibrations": "calculated", "log10_prefactor_per_second_at_250_C": 12.1, "notes_on_the_results": {"doubts": ["An approximate top stands in for its transition state, so its rate is rough.", "Its top is a saddle that a separate search of ours found, and wasn't converged again here."]}}, "log10_rate_of_the_fastest_reaction_per_site_per_second": {"r²SCAN+rVV10": [4.4, 3.3, 2.6], "rev-vdW-DF2": [3.8, 2.8, 2.2], "optB88-vdW": [5.2, 5.1, 4.4], "HSE06-D3(BJ)": [4.1, 3.3, 2.6], "ωB97M-V": [4.8, 3.7, 2.9], "spread": [1.4, 2.3, 2.2]}}}, "inhibitor_layers": {"TiN(100)": {"form": "a layer of SiC₅H₁₄N from SiMe₃(NMe₂), held by C–Ti and N–Ti bonds (SiMe₃(NMe₂) → SiC₅H₁₄N* + ½ H₂)", "doubts": ["Some of these results are doubtful; see the notes after them."], "molecules_in_the_cell": 4, "molecules_per_nm2": 2.2, "height_Å": 5.5, "bonds_to_the_face": {"C–Ti": {"for_each_molecule": 1.0, "mean_Å": 2.22}, "N–Ti": {"for_each_molecule": 1.0, "mean_Å": 2.41}}, "share_of_the_face_hidden_from_above": 0.92, "widest_opening_from_above_Å": 1.5, "widest_opening_with_one_missing_Å": 5.3, "energy_of_adding_the_first_eV": {"r²SCAN+rVV10": -0.99, "rev-vdW-DF2": -0.67, "optB88-vdW": -0.88, "spread": "0.32 eV (32%)"}, "notes_on_the_results": {"doubts": ["By r²SCAN+rVV10 this form wouldn't be taken up in 100 s at 100 Pa and then stay for a second, between 100 and 300 °C, so the layer may not form.", "The program warned of the cell with 1 molecule (density in vacuum).", "The program warned of the cell with 2 molecules (density in vacuum).", "The program warned of the cell with 3 molecules (density in vacuum).", "The program warned of the cell with 4 molecules (density in vacuum).", "The program warned of the cell with 5 molecules (density in vacuum).", "The program warned of the layer with a hole (density in vacuum)."]}}, "SiO₂": {"form": "a layer of SiC₃H₉ from SiMe₃(NMe₂), held by Si–O bonds, in place of some of the face's H (SiMe₃(NMe₂) + H* → SiC₃H₉* + C₂H₇N)", "molecules_in_the_cell": 4, "molecules_per_nm2": 2.8, "height_Å": 3.1, "bonds_to_the_face": {"Si–O": {"for_each_molecule": 1.0, "mean_Å": 1.67}}, "share_of_the_face_hidden_from_above": 0.79, "widest_opening_from_above_Å": 3.2, "widest_opening_with_one_missing_Å": 5.1, "face's_protons_left_in_the_cell": {"O–H": 2}, "energy_of_adding_the_first_eV": {"r²SCAN+rVV10": -1.06, "rev-vdW-DF2": -0.97, "optB88-vdW": -1.11, "HSE06-D3(BJ)": -1.12, "ωB97M-V": -1.06, "spread": "0.15 eV (14%)"}, "loss_by_heat": {"equation": "C₃H₉OSi* + H* → C₃H₁₀OSi", "doubts": ["Some of these results are doubtful; see the notes after them."], "top_eV": {"r²SCAN+rVV10": 1.49, "rev-vdW-DF2": 1.39, "optB88-vdW": 1.46, "HSE06-D3(BJ)": 1.59, "ωB97M-V": 1.52, "spread": "0.20 eV (13%)"}, "reaction_energy_with_the_by_product_in_the_gas_eV": {"r²SCAN+rVV10": 2.16, "rev-vdW-DF2": 1.95, "optB88-vdW": 2.21, "HSE06-D3(BJ)": 2.31, "ωB97M-V": 2.17, "spread": "0.36 eV (17%)"}, "vibrations": "calculated and estimated", "log10_rate_per_molecule_per_second": {"r²SCAN+rVV10": [-5.6, -1.4, 1.1], "rev-vdW-DF2": [-3.7, -0.4, 1.9], "optB88-vdW": [-6.0, -1.5, 1.2], "HSE06-D3(BJ)": [-7.2, -2.5, 0.2], "ωB97M-V": [-5.7, -1.7, 0.8], "spread": [3.5, 2.1, 1.7]}, "notes_on_the_results": {"doubts": ["Its top has no imaginary vibration among the atoms that were moved, so it's very flat, or needs more of the face to move.", "A path with a saddle 0.28 eV lower was passed over, for its poorer product or its other stages.", "The step C₃H₉OSi* + H* → C₃H₁₀OSi uses up a cell's 2 remaining acidic H, so by itself it can take at most 2 of its 4 molecules, and only thins the layer.", "The layer is crowded, in that its weakest molecule gains 0.4 eV less than a lone one in r²SCAN+rVV10. Any one molecule's loss can relieve that, so a fast loss may only thin the layer."]}}, "loss_by_H₂O": {"equation": "C₃H₉Si* + H₂O → C₃H₁₀OSi + H*", "doubts": ["Some of these results are doubtful; see the notes after them."], "top_eV": {"rev-vdW-DF2": 1.15, "HSE06-D3(BJ)": 1.27, "ωB97M-V": 1.22}, "reaction_energy_with_the_by_product_in_the_gas_eV": {"rev-vdW-DF2": 0.29, "optB88-vdW": 0.51, "HSE06-D3(BJ)": 0.46, "ωB97M-V": 0.45}, "vibrations": "calculated", "log10_rate_per_molecule_per_second": {"rev-vdW-DF2": [-12.5, -9.8], "HSE06-D3(BJ)": [-14.0, -11.0, -9.0], "ωB97M-V": [-13.4, -10.5, -8.6]}, "notes_on_the_results": {"doubts": ["The layer is crowded, in that its weakest molecule gains 0.4 eV less than a lone one in r²SCAN+rVV10. Any one molecule's loss can relieve that, so a fast loss may only thin the layer."]}}}}, "precursor_on_a_full_layer": {"TiN(100)": "It wasn't calculated, since this layer isn't shown to stay at any of these temperatures, by any of the methods.", "SiO₂": {"note": "These take the layer as given, though r²SCAN+rVV10 doesn't show it to stay at 350 °C.", "cell": "1.45 nm², with 149 atoms in the slab and its layer, 1×1 k-points and a cutoff of 540 eV", "whole_molecule": {"held_by": "no bond or hydrogen bond, going by distances", "shortest_distances_Å": {"its Zr to an inhibitor's C": 2.93}, "height_of_its_Zr_above_the_undisturbed_layer's_highest_heavy_atom_Å": 0.3, "bader_charge_of_the_bound_molecule_e": -0.02, "binding_energy_eV": {"r²SCAN+rVV10": -0.56, "rev-vdW-DF2": -0.43, "optB88-vdW": -0.69, "HSE06-D3(BJ)": -0.7, "ωB97M-V": -0.65, "spread": "0.27 eV (48%)"}, "vibrations": "estimated", "desorption": {"log10_prefactor_per_second_at_250_C": 16.4, "log10_rate_constant_per_second": {"r²SCAN+rVV10": [11.0, 12.0, 12.7], "rev-vdW-DF2": [12.6, "at once", "at once"], "optB88-vdW": [9.4, 10.8, 11.6], "HSE06-D3(BJ)": [9.3, 10.7, 11.6], "ωB97M-V": [10.0, 11.2, 12.0], "spread": [3.3, null, null]}}}, "fastest_reaction_by_r²SCAN+rVV10_at_250_C": {"equation": "O–H* + ZrCl₄ → O–ZrCl₃* + HCl", "sort": "exchange of its Cl with the face's O–H", "lengths_at_its_top_Å": {"O–H, parting": 1.47, "H–Cl, forming": 1.4, "Zr–O, forming": 2.06}, "barrier_eV": {"r²SCAN+rVV10": 1.19, "rev-vdW-DF2": 1.28, "optB88-vdW": 1.27, "HSE06-D3(BJ)": 1.34, "ωB97M-V": 1.07, "spread": "0.27 eV (23%)"}, "top_eV": {"r²SCAN+rVV10": 0.63, "rev-vdW-DF2": 0.85, "optB88-vdW": 0.57, "HSE06-D3(BJ)": 0.64, "ωB97M-V": 0.42, "spread": "0.43 eV (68%)"}, "reaction_energy_with_the_by_product_in_the_gas_eV": {"r²SCAN+rVV10": 0.21, "rev-vdW-DF2": 0.39, "optB88-vdW": 0.16, "HSE06-D3(BJ)": 0.14, "ωB97M-V": -0.07, "spread": "0.46 eV (219%)"}, "desorption_barrier_of_the_by_product_eV": "The products lie under 0.1 eV higher apart than where the path ended, which may be a strained state.", "vibrations": "calculated and from the clean face and estimated", "log10_prefactor_per_second_at_250_C": 11.1}, "log10_rate_of_the_fastest_reaction_per_site_per_second": {"r²SCAN+rVV10": [-8.4, -7.1, -6.1], "rev-vdW-DF2": [-11.0, -9.2, -7.9], "optB88-vdW": [-7.7, -6.5, -5.6], "HSE06-D3(BJ)": [-8.5, -7.1, -6.2], "ωB97M-V": [-5.9, -5.0, -4.4], "spread": [5.1, 4.2, 3.5]}, "other_reactions": [{"equation": "O–[C₃H₉Si]* + ZrCl₄ → O–ZrCl₃* + [C₃H₉Si]Cl, where the inhibitor's group is in square brackets", "r²SCAN+rVV10": {"top_eV": 1.17, "reaction_energy_with_the_by_product_in_the_gas_eV": -0.06}}]}}, "precursor_on_a_layer_with_one_molecule_missing": {"TiN(100)": "It wasn't calculated, since this layer isn't shown to stay at any of these temperatures, by any of the methods.", "SiO₂": {"note": "These take the layer as given, though r²SCAN+rVV10 doesn't show it to stay at 350 °C.", "cell": "1.45 nm², with 137 atoms in the slab and its layer, 1×1 k-points and a cutoff of 540 eV", "whole_molecule": {"held_by": "bonding of its Zr to the face's O", "shortest_distances_Å": {"its Zr to the face's O": 2.39}, "height_of_its_Zr_above_the_undisturbed_layer's_highest_heavy_atom_Å": -0.4, "bader_charge_of_the_bound_molecule_e": -0.05, "binding_energy_eV": {"r²SCAN+rVV10": -0.93, "rev-vdW-DF2": -0.71, "optB88-vdW": -0.99, "HSE06-D3(BJ)": -0.98, "ωB97M-V": -1.06, "spread": "0.35 eV (38%)"}, "vibrations": "estimated", "desorption": {"log10_prefactor_per_second_at_250_C": 17.4, "log10_rate_constant_per_second": {"r²SCAN+rVV10": [6.1, 8.3, 9.7], "rev-vdW-DF2": [8.7, 10.4, 11.5], "optB88-vdW": [5.4, 7.7, 9.2], "HSE06-D3(BJ)": [5.4, 7.7, 9.3], "ωB97M-V": [4.6, 7.0, 8.7], "spread": [4.1, 3.4, 2.8]}}}, "fastest_reaction_by_r²SCAN+rVV10_at_250_C": {"equation": "O–H* + ZrCl₄ → O–ZrCl₃* + HCl", "sort": "exchange of its Cl with the face's O–H", "lengths_at_its_top_Å": {"O–H, parting": 1.37, "H–Cl, forming": 1.45, "Zr–O, forming": 2.14}, "barrier_eV": {"r²SCAN+rVV10": 0.69, "rev-vdW-DF2": 0.6, "optB88-vdW": 0.62, "HSE06-D3(BJ)": 0.71, "ωB97M-V": 0.82, "spread": "0.22 eV (32%)"}, "top_eV": {"r²SCAN+rVV10": -0.24, "rev-vdW-DF2": -0.11, "optB88-vdW": -0.36, "HSE06-D3(BJ)": -0.28, "ωB97M-V": -0.24, "spread": "0.25 eV (104%)"}, "reaction_energy_with_the_by_product_in_the_gas_eV": {"r²SCAN+rVV10": -0.02, "rev-vdW-DF2": 0.03, "optB88-vdW": -0.18, "HSE06-D3(BJ)": -0.16, "ωB97M-V": -0.17, "spread": "0.21 eV"}, "desorption_barrier_of_the_by_product_eV": {"r²SCAN+rVV10": 0.51, "rev-vdW-DF2": 0.41, "optB88-vdW": 0.48, "HSE06-D3(BJ)": 0.43, "ωB97M-V": 0.46, "spread": "0.10 eV (20%)"}, "vibrations": "calculated and from the clean face and estimated", "log10_prefactor_per_second_at_250_C": 13.1}, "log10_rate_of_the_fastest_reaction_per_site_per_second": {"r²SCAN+rVV10": [2.8, 2.3, 1.9], "rev-vdW-DF2": [1.5, 1.2, 0.9], "optB88-vdW": [4.0, 3.5, 3.0], "HSE06-D3(BJ)": [3.5, 2.8, 2.3], "ωB97M-V": [2.9, 2.4, 2.0], "spread": [2.5, 2.3, 2.1]}, "other_reactions": [{"equation": "O–[C₃H₉Si]* + ZrCl₄ → O–ZrCl₃* + [C₃H₉Si]Cl, where the inhibitor's group is in square brackets", "r²SCAN+rVV10": {"top_eV": 0.73, "reaction_energy_with_the_by_product_in_the_gas_eV": -0.23}}]}}, "comparison": {"about": "These are calculated steps on ideal slabs, and no forecast of whether or where a film grows, even where the methods agree. A rule that we built on such steps called 22 of 50 published cases of selective deposition rightly (44%), where always saying “no selectivity” gets 25. What follows comes from the same states as the rates above. The precursor's uptake is how often an empty site gains it for at least a second. Where the bound molecule stays that long, every collision is assumed to count, less any that a calculated saddle before that state turns back. Otherwise it's the collisions times the chance of its likeliest reaction that leaves its central atom there. It has a range where a product can fall back or carry that atom off, or where the whole molecule, if it ignored its neighbours, would fill most sites but leaves within a second, as the further step that uses that state up takes a second or no time. Where r²SCAN+rVV10 has a by-product leave within that second, its calculated exit is the further step, and gives no range. By our own criterion the inhibitor stays where a lone molecule takes the layer's form within 100 s at 100 Pa, and then can't return to the gas within a second. A form that loses an H to a metal, or an acidic one to a bare metallic nitride's N or a metal's adsorbed O (whose hop to the metal is assumed), stays instead unless it's over 0.2 eV uphill in free energy, with that H adsorbed or gone as H₂ at 0.1 Pa, and always where we lack the H's energy. The layer is then taken to be complete, unless heat removes one of its molecules, or takes one over the top of a scission on a metal (other than a β hydrogen's), within a second, which may only thin it, and the precursor then has no rate. Nor has it where a form that wouldn't last crosses such a top, or loses one of two fragments other than H, sooner than it returns to the gas. Otherwise, where no form stays the surface is taken to be clean, though a few molecules may still break there, and where only another form does, whose layer wasn't calculated, the precursor has no rate. A layer is full by our own cut-off on what a further molecule gains, and a missing molecule's site is as it was before the inhibitor came. Further bonds, cross-links and reactions of a molecule's leftover ligands are left out, and only a few sorts of loss were searched. A form that has given off a by-product is assumed not to return, though on a hydroxylated oxide it might, by taking a neighbouring OH's proton.", "the_inhibitor's_fate": {"TiN(100)": {"r²SCAN+rVV10": ["reacts too slowly to stay", "reacts too slowly to stay", "reacts too slowly to stay"], "rev-vdW-DF2": ["reacts too slowly to stay", "reacts too slowly to stay", "reacts too slowly to stay"], "optB88-vdW": ["reacts too slowly to stay", "reacts too slowly to stay", "reacts too slowly to stay"]}, "SiO₂": {"r²SCAN+rVV10": ["stays", "stays", "is thinned by heat"], "rev-vdW-DF2": ["stays", "stays", "is thinned by heat"], "optB88-vdW": ["stays", "stays", "is thinned by heat"], "HSE06-D3(BJ)": ["stays", "stays", "is thinned by heat"], "ωB97M-V": ["stays", "stays", "is thinned by heat"]}}, "log10_of_the_precursor's_uptake_on_TiN(100)_over_that_on_SiO₂": {"without the inhibitor": {"r²SCAN+rVV10": [0.0, 0.0, 0.1], "rev-vdW-DF2": [0.1, 0.5, 1.1], "optB88-vdW": [0.0, 0.0, 0.1], "spread": [0.1, 0.5, 1.0]}}, "at_250_C": {"the inhibitor": "By r²SCAN+rVV10, on TiN(100) the inhibitor reacts too slowly to stay, and on SiO₂ it stays. On TiN(100) the inhibitor would react in about 10^4.5 s, so a longer dose or a slightly lower barrier would leave some of it. On SiO₂ the inhibitor's own barrier is rough, as its top is no saddle. On SiO₂ heat removes a better-held molecule of the layer in very roughly 10^1 s (C₃H₉OSi* + H* → C₃H₁₀OSi, +2.2 eV), but that uses up the acidic H, and so only thins it. What that leaves can differ from the calculated gap. On SiO₂ one more molecule would still lower the free energy, by about 0.5 eV. On SiO₂ our full layer is denser than most measured trimethylsilyl layers on silica, so a real one may block far less.", "without the inhibitor": "By r²SCAN+rVV10, on TiN(100) the precursor binds by 3.9 eV and stays, and is assumed to be taken up at every collision, which is an upper limit, as any barrier on its way in is left out. On SiO₂ the precursor is taken up by reacting (O–H* + ZrCl₄ → O–ZrCl₃* + HCl), at about 10^4 s⁻¹. Its calculated uptake is within tenfold on the two by all 3 methods. It's over 1 s⁻¹ on both by all 3 methods."}}, "run_times": {"about": "Measured hours of all the calculations that this pair draws on, most of which other records share. A card is a GPU.", "programs": ["dft", "dft", "PET-MAD-S 1.6.0", "simple-dftd3 1.7"], "r²SCAN+rVV10": {"core_hours": 667.62}, "rev-vdW-DF2": {"core_hours": 63.97}, "optB88-vdW": {"core_hours": 65.37}, "HSE06-D3(BJ)": {"core_hours": 33.97, "card_hours": 0.13}, "ωB97M-V": {"core_hours": 58.37, "card_hours": 0.23}, "searches, and other runs": {"core_hours": 361.37, "card_hours": 0.17}}}